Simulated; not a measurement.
{"fragment": "Ni(Me-amd)2", "formula": "NiC8H18N4", "covered_by": "H*, 18 in the cell, or 11.0 a nm²", "abbreviations": {"Me-amd": "N,N'-dimethylacetamidinate, C4H9N2"}, "face": "NiAl(110)", "about": "Part of a network of reactions for the thermal atomic layer deposition of NiAl on itself. The slab was cut from the crystal at rev-vdW-DF2's lattice (a = 2.881 Å), and is 6.2 Å thick, with its lowest 50% of atoms held and Al and Ni outermost. In rev-vdW-DF2 it had the lowest surface energy of 8 endings of 5 low-index faces that aren't polar, each in its smallest cell, at chemical potentials midway between those of the film's equilibria with its two neighbouring solids. In rev-vdW-DF2's tests of this slab with Cl, CO and an adatom, a finer k-mesh than the energies' moved an energy of adsorption by up to 0.02 eV (1.2%), a wider cell (where the site was the same) by 0.01 eV (1.1%), and more held layers by 0.04 eV (2.9%), where the percentages are of those energies' mean size.", "method": "Plane-wave PAW DFT in our DFT code. rev-vdW-DF2 made the structures and vibrations, from starts that learned potentials proposed, and r²SCAN+rVV10, optB88-vdW and RPBE are single points on those structures. optB88-vdW is close kin to rev-vdW-DF2, so their agreement shows little. RPBE has no dispersion, so it binds large fragments too weakly, to the slab and to each other. A star marks what is adsorbed. Energies are electronic, with no zero-point energy unless they say so. PET-MAD ran with D3 dispersion. The slab is Al56Ni56, with its lowest 56 atoms held, in a cell of 1.64 nm² by 25 Å, with a dipole correction. Its k-mesh is 2×2 shifted for structures and 3×3 for energies, which are extrapolated from a Gaussian smearing of 0.2 eV. Each energy had a search for lower electronic states. rev-vdW-DF2's also tested for a magnet, and the other methods have spin only where it found one. In a bond or a structure the slab's atoms are marked (s) and the layer's (l), and z is from the slab's highest atom under the layer alone. Atoms count as bonded within 1.22 times the sum of their covalent radii plus 0.1 Å, and hollows of different stacking aren't told apart. Wavenumbers are with the slab held still, so by the reduced mass the stretch of a bond to one of its atoms is too low, by up to about half where that atom is much the lighter. The layer is held still too, so the stretch of a heavy atom's bond to one of its light atoms can be several times too low. The layer's copies are spectators, and whatever the equation names is added to them. Every structure has that same count, which stay whole on the slab but are arranged anew, and its energy is taken against the layer alone, as its own search arranged it, which needn't be the lowest way. What is added can squeeze the spectators into the rest of a small cell, which can cost more than on a wide face at this coverage. Only a metal atom that is added, bare or in a complex, may bond to spectators, and not if one of its ligands is their like. Any other bond to one counts as another species, and so as another step. Whether such a layer would form, or last at a process's temperature, isn't tested here.", "the_layer_alone_in_rev-vdW-DF2": {"copies_by_their_bonds": {"H to 1 Al and 2 Ni": 13, "H to 1 Al and 1 Ni": 3, "H to 2 Al and 1 Ni": 2}}, "known_errors": ["Against 9 binding energies of H, O and small molecules on Ru, Rh and Ir, derived from measurements, the mean absolute error was 0.33 eV (29% of the mean size) in rev-vdW-DF2, 0.49 (43%) in r²SCAN+rVV10, 0.33 (29%) in optB88-vdW and 0.29 (25%) in RPBE. In rev-vdW-DF2, all of them were too strong. RPBE's error is mostly that of NH₃ and two alkanes, which it binds too weakly or not at all. In rev-vdW-DF2, 7 differences between them of over 0.2 eV (0.61 on average) were 25% off, and 100% had the right sign. So rev-vdW-DF2 missed our pass mark (0.2 eV and 25%, with differences under 50% off and 85% right in sign). Trends between faces are barely tested. No measured case had a halogen, a precursor or a large ligand, or was on Mo or a compound.", "In all 26 whole reactions that were checked against tabulated enthalpies (of metal halides, carbonyls and RuO₄), all four methods put the way from the gaseous precursor to the film too far uphill, by a mean 1.6 to 1.9 eV a molecule (47% to 57% of the mean size). Their spread doesn't show this error, and how it's shared among the steps is unknown.", "That check is of clean faces. Among spectators only two values were checked, water's binding among O on Ru and CO's barrier to burning among O on Rh (with 0.44 of a layer, against the measured 0.5), and the mean absolute error was 0.18 eV (20% of the mean size) in rev-vdW-DF2, 0.33 (37%) in r²SCAN+rVV10, 0.18 (21%) in optB88-vdW and 0.27 (30%) in RPBE. These are too few for a pass.", "A lower arrangement may exist. A fragment that is no step's reactant has seldom had such a start.", "Of 161 random states and tops on covered faces, a search twice as long from another seed found one lower by over 0.1 eV for 29 (18%), by 1.12 eV at most, and only a higher one for 25. It found one for 1 of the 2 that had none.", "In 14 random cases with no spin in the narrower cells, VASP's r²SCAN+rVV10 gave the saddles' heights over their two ends within 0.008 eV of this program's on average (1.0% of their mean size), and 0.04 eV at worst."], "search": "The learned potential PET-MAD relaxed 56 starts, and then 32 changes to the lowest. The starts brought the free molecule down onto the layer or into a hole in it, or took its poses from the clean face, so a lower form may lie behind a barrier. One more had DFT's state on the clean face, held while the spectators settled. Another learned potential relaxed the lowest again. DFT relaxed 6 of the proposed structures.", "reaction": "Ni(Me-amd)2(g) → Ni(Me-amd)2*", "its_energy_eV": {"covered": {"rev-vdW-DF2": -3.33, "r²SCAN+rVV10": -3.42, "optB88-vdW": -3.58, "RPBE": -0.58, "range": "3.00 eV, 110% of their mean size (0.25 eV without RPBE)", "signs": "agree"}, "clean": {"rev-vdW-DF2": -3.33, "r²SCAN+rVV10": -3.45, "optB88-vdW": -3.51, "RPBE": -0.98}}, "rise_from_the_clean_face_eV": {"rev-vdW-DF2": 0.0, "r²SCAN+rVV10": 0.03, "optB88-vdW": -0.08, "RPBE": 0.39, "range": "0.47 eV, 376% of their mean size (0.11 eV without RPBE)", "signs": "differ, but only by RPBE's"}, "entrance": "PET-MAD pressed the molecule through the layer onto the slab and lifted it off in several ways, and DFT relaxed only the highest point of the lowest one or two, with the height of its centre held and springs that keep its bonds from stretching far, which can raise it. A point whose layer then moved by over 0.8 Å is passed over, so the easiest way in may be lower. It lay 3.2 Å from the slab, and at -0.77 eV against the free molecule in rev-vdW-DF2. So no clear barrier over the gas was seen, but the potential may hide one further in.", "in_rev-vdW-DF2": {"bonded": "Ni to 2 Al and 2 Ni; N to 1 Al (×4)", "bonded_on_the_clean_face": "Ni to 2 Al and 2 Ni; N to 1 Al (×4)", "bonds_to_the_slab_Å": {"Ni1–Ni(s)": [2.51, 2.55], "Ni1–Al(s)": [2.53, 2.53], "N6–Al(s)": [2.02], "N12–Al(s)": [2.0], "N21–Al(s)": [2.04], "N27–Al(s)": [1.99]}, "own_bonds_Å": {"Ni1–N6": 1.94, "C2–N6": 1.48, "N6–C7": 1.39, "C7–C8": 1.51, "C7–N12": 1.33, "N12–C13": 1.47, "Ni1–N21": 1.95, "C17–N21": 1.48, "N21–C22": 1.39, "C22–C23": 1.51, "C22–N27": 1.33, "N27–C28": 1.46}, "bader_charge_e": -1.72, "bader_charges_e": {"Ni1": 0.09, "C2": 0.3, "N6": -1.27, "C7": 0.92, "C8": 0.02, "N12": -1.3, "C13": 0.32, "C17": 0.3, "N21": -1.27, "C22": 0.93, "C23": 0.02, "N27": -1.31, "C28": 0.32}, "work_function_eV": {"the_layer_alone": 4.53, "with_it": 3.13}, "to_the_nearest_spectators_Å": ["N12–H(l) 2.40", "H5–H(l) 2.49", "H19–H(l) 2.53"], "structure_Å": "Ni1 0.00 0.00 1.52; C2 2.14 -1.44 2.75; H3 2.44 -2.37 3.26; H4 2.05 -0.63 3.49; H5 2.95 -1.18 2.06; N6 0.91 -1.65 1.96; C7 -0.16 -2.20 2.66; C8 -0.23 -2.00 4.16; H9 0.08 -2.92 4.69; H10 -1.26 -1.78 4.48; H11 0.41 -1.18 4.50; N12 -1.06 -2.96 2.05; C13 -2.21 -3.40 2.85; H14 -2.83 -4.08 2.24; H15 -1.90 -3.95 3.75; H16 -2.85 -2.55 3.14; C17 -2.15 1.41 2.72; H18 -2.52 2.35 3.17; H19 -2.93 1.04 2.05; H20 -2.01 0.65 3.51; N21 -0.92 1.66 1.94; C22 0.08 2.33 2.62; C23 0.12 2.24 4.13; H24 -0.31 3.14 4.59; H25 1.16 2.15 4.48; H26 -0.44 1.37 4.50; N27 0.95 3.10 1.99; C28 1.97 3.78 2.79; H29 2.43 4.57 2.17; H30 1.54 4.27 3.67; H31 2.77 3.09 3.11; Al(s) -1.13 1.59 -0.09; Al(s) 1.12 -1.65 -0.05; Ni(s) 1.38 0.86 -0.40; Ni(s) -1.42 -0.94 -0.38; Al(s) -1.16 -3.47 0.12; Al(s) 1.15 3.29 0.01; H(l) -1.22 -5.12 1.02; H(l) 4.73 -2.28 0.70; H(l) -4.74 2.25 0.74"}, "run_times": ["a search for a fragment's layers with the learned potential PET-MAD (151 atoms): 2,914 s on 16 vCPUs (AMD EPYC).", "anneals by molecular dynamics, and relaxations with a learned potential, and not DFT (130 atoms): 34 s on one shared H100.", "relaxations with a learned potential, and not DFT, 2 runs (130 to 161 atoms): 1 to 2 s each on one shared H100.", "rev-vdW-DF2 relaxation of a slab in our DFT code, 10 runs (130 to 161 atoms): 80 to 1,102 s each on 16 vCPUs (AMD EPYC, Intel Xeon).", "rev-vdW-DF2 single point on a slab in our DFT code, with a search for lower electronic states, 6 runs (130 to 161 atoms): 43 to 1,575 s each on 16 vCPUs (AMD EPYC, Intel Xeon).", "a search for a fragment's poses with the learned potential PET-MAD (143 atoms): 3,121 s on 16 vCPUs (AMD EPYC).", "a search for a fragment's poses among spectators with the learned potential PET-MAD (161 atoms): 1,813 s on 16 vCPUs (Intel Xeon).", "a search for spectators' places around a held fragment with the learned potential PET-MAD (161 atoms): 260 s on 16 vCPUs (AMD EPYC).", "r²SCAN+rVV10 single point on a slab in our DFT code, with a search for lower electronic states, 3 runs (130 to 161 atoms): 254 to 519 s each on 16 vCPUs (AMD EPYC, Intel Xeon).", "optB88-vdW single point on a slab in our DFT code, with a search for lower electronic states, 3 runs (130 to 161 atoms): 109 to 134 s each on 16 vCPUs (Intel Xeon).", "RPBE single point on a slab in our DFT code, with a search for lower electronic states, 3 runs (130 to 161 atoms): 45 to 108 s each on 16 vCPUs (AMD EPYC, Intel Xeon).", "rev-vdW-DF2 force constants of an adsorbate by finite differences in our DFT code, 6 runs (161 atoms): 773 to 2,398 s each on 16 vCPUs (AMD EPYC, Intel Xeon).", "rev-vdW-DF2 relaxation with a molecule's height held in our DFT code, with the learned potential PET-MAD choosing the steps, 2 runs (161 atoms): 1,889 to 2,157 s each on 16 vCPUs (Intel Xeon).", "rev-vdW-DF2 single point on a slab in our DFT code, with a search for lower electronic states (161 atoms): 202 s on 32 vCPUs (AMD EPYC).", "r²SCAN+rVV10 single point on a slab in our DFT code, with a search for lower electronic states (161 atoms): 269 s on 32 vCPUs (AMD EPYC).", "optB88-vdW single point on a slab in our DFT code, with a search for lower electronic states (161 atoms): 278 s on 32 vCPUs (AMD EPYC).", "RPBE single point on a slab in our DFT code, with a search for lower electronic states (161 atoms): 215 s on 32 vCPUs (AMD EPYC)."]}